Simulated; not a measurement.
{"formula": "Bi2MgPdO6", "space_group": "P2_1/c", "property": "Bader charges", "method": {"name": "r²SCAN, with Bader's analysis of the density", "program": "our DFT code", "known_error": "In our tests on over 100 crystals, our DFT code's and VASP's mean charges of an element differed by 0.01 e in the median, and by about 0.3 e at most, in perchlorates, where our DFT code's match a calculation with all the electrons."}, "notes": ["A Bader charge is not an oxidation state: in a salt it's usually smaller, and in an alloy it also counts how the atoms share the space.", "Our own script averages the atoms' charges, and gives any maximum of the density on a bond between two like atoms of a non-metal or metalloid to those atoms.", "The values leave out spin–orbit coupling.", "The remaining notes are on the crystal's structure and ground state.", "In our tests on compounds of Rh, Ir, Pd, Pt or Au with oxygen or a halogen, the gap in r²SCAN was typically 30 to 50% narrower than HSE06's, which may itself be too wide."], "values": {"mean_charges_e": {"Bi": 1.95, "Mg": 1.76, "Pd": 1.47, "O": -1.19}, "mean_basin_volumes_Å3": {"Bi": 17.1, "Mg": 4.7, "Pd": 10.7, "O": 12.4}}, "structure": {"cell": {"a": 5.467, "b": 5.778, "c": 9.489, "beta": 124.11}, "sites": [["Bi", "4e", 0.2367, 0.0657, 0.7298], ["Mg", "2a", 0, 0, 0], ["Pd", "2d", 0.5, 0, 0.5], ["O", "4e", 0.1633, 0.0389, 0.2562], ["O", "4e", 0.2103, 0.6817, 0.0243], ["O", "4e", 0.3505, 0.223, 0.0604]], "relaxed_in": "r²SCAN", "starting_structure": "a calculated one from the Alexandria database"}, "ground_state": {"method": "r²SCAN", "program": "our DFT code", "energy_above_hull_meV_per_atom": 23, "magnetic_order": "none"}, "run_times": {"this_property": ["Our DFT code, r²SCAN single point with Bader charges (20 atoms, 160 k-points): 12 s on 16 vCPUs (AMD EPYC)."]}}